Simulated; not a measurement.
{"series": "Loss of a proton from Ru(III) with n × 5-aminotetrazolate, at a net charge of +3 − n", "what_changes": "the number of ligands, n", "about": "These values are gathered from the members' own records, and the series may have further members that aren't given here. A pair of members is compared in the methods that have both. The methods disagree on it if two put it in opposite orders, each by more than any stated margin, and it's otherwise too close to tell if one is within that margin. Signs are counted likewise. A percentage is null where the mean size is within the margin. Agreement between methods doesn't show that they're right.", "quantities": [{"quantity": "pKa, with 12 outer waters", "methods_and_checks": ["Single points in def2-TZVPD and SMD water, with any CCSD(T) in a local approximation (DLPNO) and near its basis limit, on B3LYP-D4's structures and vibrations of the lowest forms that a learned potential proposed, at 25 °C. Any CCSD(T) has ωB97M-V's outer waters. All methods share their arrangements, which scatter by about 6 kJ/mol a solute, so small differences between members may be chance. Against 183 pKa values of complexes and oxoacids that were measured, or follow from measured constants, ωB97M-V's values with 12 outer waters were 1.6 powers of ten off on average (26% of their mean size), with a mean error of −0.3. The other methods' average misses were: PBE0-D3(BJ) 2.2, r²SCAN-D4 2.6, CCSD(T) 2.1 (on 81). Between like-charged cases that differ only in the ion or the ligand, the 1548 changes were off by 55% of their measured mean size, and 90% of the 1221 of a power of ten or more had the right sign. Within one oxidation state, the 563 changes were off by 80% of their measured mean size, and 85% of the 362 of a power of ten or more had the right sign. The check of ωB97M-V, whose marks were 2 powers of ten, 50% and 85%, was missed. "], "members": [{"member": "n = 1", "note": "[Ru(CH₃N₅)(OH)(H₂O)₄]²⁺ ⇌ [Ru(CH₃N₅)(OH)₂(H₂O)₃]⁺ + H⁺.", "ωB97M-V": 4.3, "PBE0-D3(BJ)": 2.2, "r²SCAN-D4": 1.3}, {"member": "n = 2", "note": "[Ru(CH₃N₅)₂(OH)₂(H₂O)₂]⁺ ⇌ [Ru(CH₂N₅)(CH₃N₅)(OH)₂(H₂O)₂] + H⁺.", "ωB97M-V": 3.3, "PBE0-D3(BJ)": 0.2, "r²SCAN-D4": 0.9}], "agreement": {"margin": 0.5, "all methods": {"on_each_member's_sign": {"agree": 1, "disagree": 0, "too_close_to_tell": 1}, "on_each_pair's_order": {"agree": 0, "disagree": 0, "too_close_to_tell": 1}}, "PBE0-D3(BJ) against ωB97M-V": {"on_each_member's_sign": {"agree": 1, "disagree": 0, "too_close_to_tell": 1}, "on_each_pair's_order": {"agree": 1, "disagree": 0}, "mean_difference": -2.6, "mean_absolute_difference_as_percent_of_the_mean_size": 68.4, "mean_absolute_difference_in_changes_between_members_as_percent_of_their_mean_size": 100.0}, "r²SCAN-D4 against ωB97M-V": {"on_each_member's_sign": {"agree": 2, "disagree": 0}, "on_each_pair's_order": {"agree": 0, "disagree": 0, "too_close_to_tell": 1}, "mean_difference": -2.7, "mean_absolute_difference_as_percent_of_the_mean_size": 71.1, "mean_absolute_difference_in_changes_between_members_as_percent_of_their_mean_size": 60.0}}}, {"quantity": "pKa, with no outer waters", "methods_and_checks": ["Single points in def2-TZVPD and SMD water, with any CCSD(T) in a local approximation (DLPNO) and near its basis limit, on B3LYP-D4's structures and vibrations of the lowest forms that a learned potential proposed, at 25 °C. Each species' form was chosen by ωB97M-V, allowing for outer waters, and so needn't be its lowest without them, or in another method. Against 184 pKa values of complexes and oxoacids that were measured, or follow from measured constants, ωB97M-V's values with no outer waters were 3.7 powers of ten off on average (61% of their mean size), with a mean error of −1.6. The other methods' average misses were: PBE0-D3(BJ) 3.7, r²SCAN-D4 3.6, LC-ωPBE-D3(BJ) 3.8, CCSD(T) 4.3 (on 98). Between like-charged cases that differ only in the ion or the ligand, the 1583 changes were off by 91% of their measured mean size, and 87% of the 1256 of a power of ten or more had the right sign. Within one oxidation state, the 564 changes were off by 118% of their measured mean size, and 85% of the 363 of a power of ten or more had the right sign. The check of ωB97M-V, whose marks were 2 powers of ten, 50% and 85%, was missed. "], "members": [{"member": "n = 1", "note": "[Ru(CH₃N₅)(OH)(H₂O)₄]²⁺ ⇌ [Ru(CH₃N₅)(OH)₂(H₂O)₃]⁺ + H⁺.", "ωB97M-V": -1.5, "PBE0-D3(BJ)": 0.4, "r²SCAN-D4": -1.8, "LC-ωPBE-D3(BJ)": 1.1}, {"member": "n = 2", "note": "[Ru(CH₃N₅)₂(OH)₂(H₂O)₂]⁺ ⇌ [Ru(CH₂N₅)(CH₃N₅)(OH)₂(H₂O)₂] + H⁺.", "ωB97M-V": 3.7, "PBE0-D3(BJ)": 6.9, "r²SCAN-D4": 5.1, "LC-ωPBE-D3(BJ)": 7.5}], "agreement": {"margin": 0.5, "all methods": {"on_each_member's_sign": {"agree": 1, "disagree": 1}, "on_each_pair's_order": {"agree": 1, "disagree": 0}}, "PBE0-D3(BJ) against ωB97M-V": {"on_each_member's_sign": {"agree": 1, "disagree": 0, "too_close_to_tell": 1}, "on_each_pair's_order": {"agree": 1, "disagree": 0}, "mean_difference": 2.55, "mean_absolute_difference_as_percent_of_the_mean_size": 98.1, "mean_absolute_difference_in_changes_between_members_as_percent_of_their_mean_size": 25.0}, "r²SCAN-D4 against ωB97M-V": {"on_each_member's_sign": {"agree": 2, "disagree": 0}, "on_each_pair's_order": {"agree": 1, "disagree": 0}, "mean_difference": 0.55, "mean_absolute_difference_as_percent_of_the_mean_size": 32.7, "mean_absolute_difference_in_changes_between_members_as_percent_of_their_mean_size": 32.7}, "LC-ωPBE-D3(BJ) against ωB97M-V": {"on_each_member's_sign": {"agree": 1, "disagree": 1}, "on_each_pair's_order": {"agree": 1, "disagree": 0}, "mean_difference": 3.2, "mean_absolute_difference_as_percent_of_the_mean_size": 123.1, "mean_absolute_difference_in_changes_between_members_as_percent_of_their_mean_size": 23.1}}}]}